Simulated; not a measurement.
{"formula": "LaRh5P3", "space_group": "Cmcm", "property": "orbital make-up of the electronic states", "method": {"name": "r²SCAN, with Löwdin's projections of the states", "program": "our DFT code", "known_error": "In our tests on 61 crystals, our DFT code and VASP agreed within 0.05 eV on a centre and 1 point on a share nine times in ten, but another choice of orbitals often changes a share by 10 to 60% of itself, and typically moves a centre by 0.1 eV, or by 0.3 for an early metal's d and 0.7 for a metal's p."}, "notes": ["Our DFT code projects the states on free atoms' orbitals, made orthogonal by Löwdin's method, and our own script averages over energy, so counts and shares are approximate.", "A shell's centre is the mean energy of the middle 80% of its filled states, over all its element's atoms, and its marks are the means around their 10% and 90% points. Its count includes its share of the bonds, so a formally empty shell has one too.", "Energies are from the Fermi level, and states are counted down to −12 eV, or −17 for La 5d and P 3p. A shell may have gaps between its marks, so its centre is a mean and needn't be a level. Weight in a distant band can pull a mark far out, and the centre too.", "Densities of states are of both spins, and are converged to about 5%, except beside narrow peaks and in dips. Those at the Fermi level are averaged over about 0.1 eV, so beside a steep edge they take in its tail.", "The rest of the states lies in shells that aren't named, such as most elements' outer s, or in no orbital, as between the atoms. Most metals' empty p shells aren't projected on, so their neighbours' counts and shares take in part of that weight.", "The d shell of La is wide enough to take in part of the neighbours' states, so its weight in the filled states and at the Fermi level can be too high.", "The f shell of La is empty in the free atom, so its count is mixed in from other states, and its weight in the filled states and at the Fermi level depends much on the projection."], "structure": {"cell": {"a": 3.893, "b": 12.03, "c": 12.186}, "sites": [["La", "4c", 0, 0.1525, 0.25], ["Rh", "4a", 0, 0, 0], ["Rh", "8f", 0, 0.2093, 0.576], ["Rh", "8f", 0, 0.4393, 0.1403], ["P", "4c", 0, 0.8841, 0.25], ["P", "8f", 0, 0.3892, 0.5436]], "relaxed_in": "r²SCAN", "starting_structure": "a calculated one from the Alexandria database"}, "values": {"filled_shells": {"La 5d": {"electrons_per_atom": 2.0, "centre_eV": -2.89, "lower_mark_eV": -8.1, "upper_mark_eV": -0.6}, "La 4f": {"electrons_per_atom": 0.2, "centre_eV": -1.83, "lower_mark_eV": -5.1, "upper_mark_eV": -0.2}, "Rh 4d": {"electrons_per_atom": 8.3, "centre_eV": -3.07, "lower_mark_eV": -6.0, "upper_mark_eV": -1.0}, "P 3p": {"electrons_per_atom": 3.4, "centre_eV": -5.0, "lower_mark_eV": -7.0, "upper_mark_eV": -1.5}}, "states_at_the_fermi_level_per_eV_per_atom": 0.45, "mean_states_per_eV_per_atom_in_ranges_from_the_fermi_level": {"−1.5 to 0 eV": 0.72, "−0.3 to 0 eV": 0.48, "0 to 0.3 eV": 0.36, "0 to 1.5 eV": 0.47}, "shares_at_the_fermi_level_percent": {"Rh 4d": 64, "P 3p": 16, "La 5d": 10, "La 4f": 2, "the rest": 9}, "states_at_the_fermi_level_per_eV_per_atom_of_its_element": {"La 5d": 0.38, "La 4f": 0.09, "Rh 4d": 0.52, "P 3p": 0.21}}, "ground_state": {"method": "r²SCAN", "program": "our DFT code", "energy_above_hull_meV_per_atom": 76, "magnetic_order": "none"}, "notes_on_the_results": {"notes": ["Within 1.5 eV of the Fermi level the density of states, per eV and atom and averaged over about 0.1 eV, is highest (1.14) at the lower end of that range. Within 1.5 eV of the Fermi level it is lowest (0.28) at the upper end of that range."]}, "run_times": {"this_property": ["Our DFT code, r²SCAN single point with density of states (18 atoms, 300 k-points, 1,944-point k-mesh for the density of states): 2.9 min on 16 vCPUs (Intel Xeon)."]}}